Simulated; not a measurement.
{"what": "Modifying a surface, as before an etch: added HF, on a rearranged form of fluorinated hexagonal La₂O₃(0001), with F", "coverage": "8 HF molecules in the cell, which is 6.7 per nm², or 8/9 for each (1×1) cell of the unreconstructed face", "series": "The coverage changes, through 1, 2, 4, 6 and 8 in the cell.", "method": "Plane-wave PAW DFT in our DFT code, with a smooth cutoff centred on 570 eV, a Γ-centred 2×2 mesh, a dipole correction, and Gaussian smearing of 0.02 eV, extrapolated to zero. Slabs and gases were relaxed in r²SCAN+rVV10. RPBE, rev-vdW-DF2 and HSE06 are single points on the r²SCAN+rVV10 structures and lattice, and of those only rev-vdW-DF2 has dispersion. The cell keeps the untreated lattice, so a modified layer can be strained. Energies have no zero-point, thermal or spin–orbit terms, and none is a barrier. Each slab's energy had a search for lower electronic states, spin-polarised ones included (a lighter one in HSE06). Each gas is the lowest of a few shapes, in each functional's own lowest spin, which needn't be the measured ground state.", "starting_surface": "La₃₆F₁₈O₄₅, over 120.3 Å². The slab was cut from the bulk crystal, with 2 layers of five planes, of which the lowest is held. Some of the top layer's O were each exchanged for two F, at places that were sought with the learned potential PET-MAD and ranked in r²SCAN+rVV10. That layer is an oxyfluoride, with about a quarter of the F below the surface. Its back is bare and relaxed. The ending has many forms. This is the lowest that a search found in this cell, and an adsorbate may bring about a lower one. All that, and any count in its name, describes the surface as it was first made. A further search with nothing added, on learned potentials and then in DFT, found a rearranged form, which is the start here. Its energy against the first, in eV a cell, is -5.70 in r²SCAN+rVV10, -5.58 in RPBE and -5.46 in rev-vdW-DF2. Back bonds broken: 10 La–O and 21 La–F. New ones: 32 La–F and 12 La–O. Atoms other than H, N, O, S and halogens that lie over 1.2 Å from the first places that they best match: 9 La (up to 2.3 Å). A real surface needn't have this form.", "search": "Basin hopping with short anneals, on the learned potentials PET-MAD-XS and PET-MAD-S (1.6), which have no spin, tried 10,726 structures, with the added atoms on the surface, in its bonds and beneath it. From the lowest, 200 more were tried on another learned potential. The lowest from a search that began on the surface as it was first made was a start and a candidate too. The surface's own atoms could move, but none was added or lost. A structure didn't count if a molecule had come off (but for a hydride that hydrogen bonds hold), if two like added atoms had bonded, if one lay among the held atoms, or if it stood over 6 Å above the starting top. DFT calculated 21 of them and relaxed 17, with PET-MAD-S choosing the optimiser's steps. The lowest in this cell needn't be the real surface's form, nor one that it can reach.", "known_errors": "This surface's values haven't been checked against measurements. On elemental metals, r²SCAN+rVV10 overbound 14 measured adatoms by a mean 12% of their bonds (0.41 eV), and RPBE erred by 5%. Against nine measured enthalpies of reactions among main-group gases, the bare electronic energies were off by a mean 2% (0.16 eV) in r²SCAN+rVV10, 8% in RPBE, 5% in rev-vdW-DF2 and 2% in HSE06. Against four of tungsten's fluorides, which also lack spin–orbit coupling, r²SCAN+rVV10 overbound by a mean 7% (0.9 eV). Removal energies haven't been checked against measurements, and aren't etch rates. They can jump by several eV between coverages, with how well the hole heals. Of about 1,600 whose remaining atoms another calculation also reached, a fifth were over 10% lower with the rest in its lowest known form. RPBE's removal energies can be far below the others'. In one test each on Si, TiN and HfO₂, relaxing the slabs in RPBE at its own volume raised them by 1, 5 and 19% (up to 0.65 eV), which closed under a fifth of that difference. A second search, twice as hard and from another seed, ended over 0.05 eV a cell above or below the first in 3 of 78 plain overlayers, and in 33 of 76 rebuilt layers. Those 33 differed by a median 3% of the mean reaction energy (0.04 eV), and four by over 10%. On the same structures and one k-point, VASP differed from our DFT code by a mean 0.7% in both 173 reaction energies (0.01 eV) and 100 removal energies (0.03 eV). Lower structures can still have been missed. A rebuilt layer's shift of levels depends on the structure that its search ended in, which all the methods share. In 76 such layers a second search moved it by a mean 22% (0.24 eV) in r²SCAN+rVV10, and by up to 2 eV, with a change of sign. It moved 78 plain overlayers' shifts by a mean 4%, and seven of those by 0.05 to 0.5 eV.", "lowest_structure_in_r²SCAN+rVV10": "Back bonds broken in the cell: 18 (5 of them to the starting surface's bridging OH, NHₓ or F). Added atoms that lie beneath a neighbour, other than H on N, O or a halogen: 3. Atoms other than H, N, O, S and halogens that lie over 1.2 Å from the starting places that they best match: 1 La (up to 1.3 Å). Still whole: 0 of the 8 HF. New bonds among the surface's own atoms: 4 La–O and 5 La–F. Formed, and still on the surface: 1 H₂O (1 bonded to an atom of the surface).", "reaction_energies_eV (negative is downhill)": [{"reaction": "HF(g) → HF(surface, split or whole)", "mean_from_the_starting_surface": {"r²SCAN+rVV10": -1.75, "RPBE": -1.13, "rev-vdW-DF2": -1.52, "HSE06": -1.48}, "methods_on_its_sign": "they agree", "mean_from_6_to_8_in_the_cell": {"r²SCAN+rVV10": -1.66, "RPBE": -1.34, "rev-vdW-DF2": -1.53, "HSE06": -1.48}}], "taking_off_an_atom": {"about": "The energy to take one atom of the surface into the gas, alone or with ligands from within 5 Å. PET-MAD-S ranked up to 12 unlike atoms that have enough within that reach, mostly with only their own and the nearest others, and DFT relaxed what the easiest of those left behind. That had no further search, so each value is an upper bound on its reaction's energy in this cell. A lone atom was taken from a modified site. Bonds and moves are net changes, since a like atom can drop into the hole. Only these products were tried.", "from_this_surface": [{"leaves_as": "LaF₃(g)", "its_unpaired_electrons_in_r²SCAN+rVV10": 0, "energy_eV": {"r²SCAN+rVV10": 5.59, "RPBE": 2.86, "rev-vdW-DF2": 4.8, "HSE06": 4.33}, "methods_on_the_sign": "they agree", "bonds_cut": {"La–F": 7, "La–O": 3}, "its_ligands": "It had 3 of its 3 ligands already.", "atoms_tried": 9, "largest_move_of_the_rest_Å": 2.63}, {"leaves_as": "H₂O(g)", "its_unpaired_electrons_in_r²SCAN+rVV10": 0, "energy_eV": {"r²SCAN+rVV10": 0.96, "RPBE": 0.52, "rev-vdW-DF2": 0.86, "HSE06": 0.77}, "methods_on_the_sign": "they agree", "bonds_cut": {"La–O": 1}, "its_ligands": "It had 2 of its 2 ligands already.", "atoms_tried": 6, "largest_move_of_the_rest_Å": 0.12}]}, "the_modified_layer": {"about": "All in r²SCAN+rVV10, as means over each group. For the surface's own atoms, two numbers are the values before and after the modification. Bonds are judged by distance. A back bond joins two of the starting surface's atoms, other than H and terminal groups, and counts as broken once it's 25% longer or another atom has gone into it. ICOHP (more negative for a stronger covalent bond, and not a bond energy) and the bond order ICOBI come from our DFT code's own, still provisional projection, and compare only between bonds of the same elements. Bader's charges are left out where their basins are in doubt. Löwdin's depend on the projection, and show only trends. An H on an anion can lie near enough to La to count as bonded to it, here and in the removals, which is only a contact. The starting surface already has atoms like the added ones, so which count as added, here and in the structure, goes only by matching their places, and differs from the net change. That also counts any contact that has only slipped across our limit for a bond, with hardly a move.", "added_atoms": [{"atoms": "4 F, bonded to 2 La", "height_over_those_Å": 1.45, "Bader_charge_e": -0.81, "Löwdin_charge_e": -0.5, "F–La": {"length_Å": 2.42, "range_Å": [2.36, 2.51], "ICOHP_eV": -3.26, "ICOBI": 0.38}}, {"atoms": "2 F, bonded to 3 La, with at least one of those over 0.6 Å above it", "height_over_those_Å": -0.03, "Bader_charge_e": -0.8, "Löwdin_charge_e": -0.41, "F–La": {"length_Å": 2.422, "range_Å": [2.36, 2.52], "ICOHP_eV": -2.92, "ICOBI": 0.31}}, {"atoms": "1 F, bonded to 4 La, with at least one of those over 0.6 Å above it", "height_over_those_Å": -0.02, "Bader_charge_e": -0.82, "Löwdin_charge_e": -0.44, "F–La": {"length_Å": 2.564, "range_Å": [2.42, 2.76], "ICOHP_eV": -2.16, "ICOBI": 0.23}}, {"atoms": "1 F, bonded to 3 La", "height_over_those_Å": 0.85, "Bader_charge_e": -0.81, "Löwdin_charge_e": -0.45, "F–La": {"length_Å": 2.471, "range_Å": [2.41, 2.55], "ICOHP_eV": -2.71, "ICOBI": 0.3}}, {"atoms": "8 H, bonded to 1 O", "height_over_those_Å": 0.46, "Bader_charge_e": 0.58, "Löwdin_charge_e": 0.4, "H–O": {"length_Å": 0.967, "ICOHP_eV": -9.36, "ICOBI": 0.8}}], "net_change_in_the_count_of_F_atoms, by_their_bonds_to_atoms_other_than_H": {"F with 2": 5, "F with 3": 1, "F with 4": 2}, "lowest_and_highest_added_atom_over_the_starting_top_Å": [-2.31, 2.69], "mean_distance_to_the_nearest_like_added_atom_Å": {"H": 3.2, "F": 3.54}, "the_surface's_atoms": [{"atoms": "6 La, bonded to 1 F of the added atoms", "rise_Å": 0.23, "Bader_charge_e": [2.2, 2.23], "change_of_Löwdin_charge_e": 0.04, "back_bonds_an_atom": {"before": 7.5, "kept": 6.2, "broken": 1.3, "new": {"O": 0.5, "F": 0.2}}, "kept_back_bonds": {"to": "F, O", "length_Å": [2.44, 2.463], "ICOHP_eV": [-3.21, -3.07], "ICOBI": [0.417, 0.393]}}, {"atoms": "4 La, bonded to 2 F of the added atoms", "rise_Å": 0.22, "Bader_charge_e": [2.22, 2.31], "change_of_Löwdin_charge_e": 0.08, "back_bonds_an_atom": {"before": 7.0, "kept": 6.2, "broken": 0.8, "new": {"O": 0.2, "F": 0.5}}, "kept_back_bonds": {"to": "F, O", "length_Å": [2.453, 2.519], "ICOHP_eV": [-3.14, -2.63], "ICOBI": [0.409, 0.324]}}, {"atoms": "1 La, bonded to 3 F of the added atoms", "rise_Å": 0.26, "Bader_charge_e": [2.22, 2.33], "change_of_Löwdin_charge_e": 0.11, "back_bonds_an_atom": {"before": 7.0, "kept": 6.0, "broken": 1.0}, "kept_back_bonds": {"to": "F, O", "length_Å": [2.463, 2.5], "ICOHP_eV": [-3.03, -2.67], "ICOBI": [0.388, 0.323]}}, {"atoms": "1 La, bonded to 4 F of the added atoms", "rise_Å": 0.28, "Bader_charge_e": [2.22, 2.35], "change_of_Löwdin_charge_e": 0.13, "back_bonds_an_atom": {"before": 7.0, "kept": 5.0, "broken": 2.0}, "kept_back_bonds": {"to": "F, O", "length_Å": [2.48, 2.52], "ICOHP_eV": [-2.81, -2.53], "ICOBI": [0.346, 0.3]}}, {"atoms": "1 O, bonded to 1 H of the added atoms", "rise_Å": 0.34, "Bader_charge_e": [-1.37, -1.33], "change_of_Löwdin_charge_e": 0.0, "back_bonds_an_atom": {"before": 4.0, "kept": 2.0, "broken": 2.0, "new": {"La": 1.0}}, "kept_back_bonds": {"to": "La", "length_Å": [2.379, 2.465], "ICOHP_eV": [-4.11, -3.1], "ICOBI": [0.599, 0.416]}}, {"atoms": "5 lifted O, bonded to 1 H of the added atoms", "rise_Å": 2.0, "Bader_charge_e": [-1.37, -1.29], "change_of_Löwdin_charge_e": -0.03, "back_bonds_an_atom": {"before": 4.0, "kept": 2.4, "broken": 1.6, "new": {"La": 0.6}}, "kept_back_bonds": {"to": "La", "length_Å": [2.379, 2.532], "ICOHP_eV": [-4.11, -2.85], "ICOBI": [0.599, 0.379]}}, {"atoms": "1 lifted O, bonded to 2 H of the added atoms", "rise_Å": 4.24, "Bader_charge_e": [-1.37, -1.21], "change_of_Löwdin_charge_e": 0.0, "back_bonds_an_atom": {"before": 4.0, "kept": 1.0, "broken": 3.0}, "kept_back_bonds": {"to": "La", "length_Å": [2.379, 2.628], "ICOHP_eV": [-4.11, -2.34], "ICOBI": [0.599, 0.288]}}], "broken_back_bonds_in_the_cell": 18}, "levels_eV": {"about": "The edges are the highest filled and lowest empty levels on the mesh, from the vacuum over the top face. The whole slab's are often states of its untreated back, so the upper half's take only levels with a third or more of their weight above about the starting slab's middle, and can jump by 1 eV or more as a level crosses that share. They are a thin slab's, which may be surface states, and aren't the bulk's ionisation energy or electron affinity.", "edges": {"r²SCAN+rVV10": {"before": {"whole_slab": [-5.61, -1.07], "upper_half": [-6.32, -1.07]}, "after": {"whole_slab": [-5.53, -1.04], "upper_half": [-6.22, -1.04]}}, "HSE06": {"before": {"whole_slab": [-6.22, -0.87], "upper_half": [-7.08, -0.87]}, "after": {"whole_slab": [-6.18, -0.85], "upper_half": [-6.94, -0.85]}}}, "rise_of_the_vacuum_level_over_the_held_atoms'_potential": {"r²SCAN+rVV10": -0.07, "RPBE": -0.09, "rev-vdW-DF2": -0.1, "HSE06": -0.03}}, "other_structures": {"others_that_r²SCAN+rVV10_relaxed_to_within_0.01_to_0.2_eV_a_cell": 8, "some_with_other_sites_or_bonds (which needn't be the next lowest)": [{"r²SCAN+rVV10_energy_above_this_one_eV_a_cell": 0.08, "added_atoms": "8 H bonded to 1 O; 4 F bonded to 3 La, with at least one of those over 0.6 Å above it; 2 F bonded to 3 La; 1 F bonded to 2 La; 1 F bonded to 4 La, with at least one of those over 0.6 Å above it. Broken bonds of the surface's own: 17. New ones: 6."}]}, "structure": {"about": "Relaxed in r²SCAN+rVV10, in Cartesian Å, and without its 48 deepest atoms.", "cell": [[11.786, 0.0, 0.0], [-5.893, 10.207, 0.0], [0.0, 0.0, 31.0]], "added": ["H 4.17 2.94 16.00", "H 4.07 4.29 15.26", "H 8.54 1.74 14.54", "H 0.05 1.99 14.53", "H 2.04 7.92 14.32", "H -2.02 7.87 14.32", "H 5.91 7.92 14.21", "F 8.81 5.05 13.98", "F 5.87 0.29 13.89", "F 3.92 10.06 13.84", "F -3.94 10.03 13.80", "F 3.70 2.07 13.62", "F -0.01 8.99 11.42", "F 0.01 2.93 11.15", "F 5.91 6.17 11.10", "H 4.87 3.90 11.00"], "others": ["O 4.71 3.68 15.71", "F 3.10 4.96 14.05", "O 8.12 2.10 13.74", "F 5.94 5.40 13.71", "O 0.01 2.08 13.58", "La 5.91 3.11 13.44", "F 0.04 4.72 13.44", "O 1.96 7.89 13.36", "O -1.94 7.90 13.36", "O 5.89 7.96 13.25", "La -2.00 10.17 12.46", "La -1.92 3.50 12.46", "La 2.00 10.18 12.44", "La 5.89 10.20 12.41", "La 1.97 3.49 12.40", "La 7.88 6.50 12.35", "La 3.94 6.50 12.34", "La 0.01 6.70 12.20", "F 7.53 3.99 11.84", "O 4.33 3.99 11.80", "F 5.96 1.48 11.67", "F 9.70 1.26 11.50", "F 2.09 1.25 11.50", "O 1.92 5.64 11.45", "O -1.90 5.65 11.42", "F 3.87 8.81 11.38", "F -3.85 8.81 11.38", "F 5.89 10.20 9.95", "F 3.97 0.03 9.94", "F 7.82 0.02 9.94", "F 9.67 3.38 9.83", "F 2.11 3.38 9.82", "F 3.88 6.77 9.77", "F 0.01 6.85 9.77", "F -3.88 6.77 9.76", "F 5.85 3.42 9.68", "La -1.97 5.64 8.75", "La 1.97 5.64 8.74", "La -0.01 2.27 8.72", "La -3.92 9.07 8.71", "La 3.92 9.07 8.71", "La 7.83 2.28 8.67", "La 0.00 9.08 8.66", "La 5.90 5.67 8.65", "La 3.93 2.26 8.63", "O 0.00 4.50 8.06", "O -1.96 7.96 8.04", "O 1.96 7.96 8.04", "O 5.89 7.98 8.04", "O 9.81 1.12 8.03", "O 1.95 1.12 8.03"]}, "run_times": ["r²SCAN+rVV10 relaxation of the starting surface in our DFT code, with other functionals' single points, 2 runs (99 atoms): 763 to 1,169 s each on 16 vCPUs (AMD EPYC, Intel Xeon).", "r²SCAN+rVV10 relaxations of a gas in our DFT code, with other functionals' single points, 3 runs (2 to 4 atoms): 230 to 1,851 s each on 8 vCPUs (AMD EPYC, Intel Xeon).", "relaxations with the treatment undone, on the learned potential PET-MAD-S (1.6): 23 s on 16 vCPUs (Intel Xeon 6975P-C).", "HSE06 single points in our DFT code, from r²SCAN+rVV10's states, 2 runs (99 to 115 atoms): 49 to 130 s each on one H100.", "basin hopping on the learned potentials PET-MAD-XS and PET-MAD-S (1.6), 2 runs (115 atoms): 2,399 to 3,389 s each on 16 vCPUs (AMD EPYC, Intel Xeon).", "random changes to structures, with no calculation: 7 s on 4 vCPUs (Intel Xeon).", "relaxations with a learned potential, and not DFT (115 atoms): 19 s on one shared H100.", "r²SCAN+rVV10 relaxations of a coverage's candidates in our DFT code, with other functionals' single points (115 atoms): 7,576 s on 16 vCPUs (AMD EPYC 9755).", "r²SCAN+rVV10 relaxations of the surfaces that products leave behind, in our DFT code, with other functionals' single points (112 atoms): 3,465 s on 16 vCPUs (AMD EPYC 9755)."]}